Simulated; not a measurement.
{"formula": "Rb4CuGe2O7", "space_group": "P-1", "property": "relaxed structure and formation energy", "method": {"name": "r²SCAN", "program": "dft", "known_error": "On oxides and halides in our tests, it missed measured formation enthalpies by 0.07 eV per atom and volumes by 1% on average. Its competing phases and elements may have used any of our builds. Put on one zero, their energies agreed within 0.13 meV per atom in nine of ten, but about one magnetic run in fifty ended in another state."}, "notes": ["A learned potential took the relaxation's first steps, and DFT finished it. No distortion of lower symmetry was looked for, except any that an order of spins or orbitals brings, so the crystal may be unstable against one.", "The hull is built from a list of measured and predicted phases of these elements, in the same method. Most of those were relaxed by a learned potential and then loosely by DFT, which in a few left the potential's cell as it was.", "In our tests the cohesive energies of 22 transition metals missed by 0.4 eV per atom on average, and a compound carries its elements' errors in proportion.", "A label such as Rb1 counts that element's sites, in the structure's order.", "The formation energy is relative to bcc Rb, fcc Cu, diamond Ge and O₂ molecules.", "Our list of phases has no other structure of this formula, so none was compared.", "Its gap is called direct or indirect in the zone of the magnetic cell, which is twice as large as the crystal's primitive cell and folds its bands.", "r²SCAN can choose the wrong magnetic order, or give one to a crystal that really has none."], "caution": "Some of these results are doubtful; see the notes after them.", "values": {"formation_energy_eV_per_atom": -1.714, "energy_above_hull_meV_per_atom": 21, "cohesive_energy_eV_per_atom": 4.18, "band_gap_eV": 1.75, "gap_is_direct": false, "least_direct_gap_eV": 1.77, "density_g_per_cm3": 4.0, "volume_Å3_per_atom": 19.67, "magnetic_order": "antiferromagnetic", "kind_of_order_is_decided_in_this_method": true, "net_moment_μB_per_formula_unit": 0.0, "dimensions_of_bonding": 3, "is_polar": false, "nearest_neighbours_Å": {"Ge–O": 1.71, "Cu–O": 1.97, "Rb–O": 2.79}, "neighbours": {"Rb1": "8 O at 2.84 to 3.57 Å and 3 Ge (1 at 3.40, 1 at 3.45 and 1 at 3.52 Å)", "Rb2": "6 O at 2.79 to 3.16 Å", "Cu": "4 O (2 at 1.97 and 2 at 1.98 Å) [CuO₄ square, angles 84 to 96°]", "Ge": "4 O at 1.71 to 1.79 Å [GeO₄ tetrahedron, angles 96 to 118°]", "O1": "2 Ge at 1.79 Å (180° apart) and 4 Rb (2 at 3.14 and 2 at 3.16 Å)", "O2": "1 Ge at 1.77 Å, 1 Cu at 1.98 Å (Ge–O–Cu 90°) and 3 Rb (1 at 2.84, 1 at 3.09 and 1 at 3.30 Å)", "O3": "1 Ge at 1.71 Å and 5 Rb (4 at 2.79 to 3.05 and 1 at 3.57 Å)", "O4": "1 Ge at 1.78 Å, 1 Cu at 1.97 Å (Ge–O–Cu 90°) and 4 Rb at 2.80 to 3.14 Å"}, "shortest_distances_of_other_pairs_Å": {"Cu–Ge": 2.65, "Ge–Ge": 3.57, "Rb–Cu": 3.6, "Rb–Rb": 3.66}, "lowest_mixture_of_other_formulas": [{"formula": "Rb2GeO3", "space_group": "Pnma", "share_of_atoms": 0.857, "formation_energy_eV_per_atom": -1.896, "structure_is_by_analogy": true}, {"formula": "CuO", "space_group": "C2/c", "share_of_atoms": 0.143, "formation_energy_eV_per_atom": -0.771, "structure_is_from": "the Materials Project"}], "energy_above_that_mixture_meV_per_atom": 21}, "structure": {"cell": {"a": 6.344, "b": 7.263, "c": 7.294, "alpha": 115, "beta": 107.12, "gamma": 98.99}, "sites": [["Rb", "2i", 0.1884, 0.7773, 0.42], ["Rb", "2i", 0.4468, 0.7257, 0.954], ["Cu", "1a", 0, 0, 0], ["Ge", "2i", 0.271, 0.2697, 0.4234], ["O", "1h", 0.5, 0.5, 0.5], ["O", "2i", -0.0024, 0.7412, 0.7512], ["O", "2i", 0.287, 0.2615, 0.6585], ["O", "2i", 0.3019, 0.0454, 0.2177]], "relaxed_in": "r²SCAN", "before_relaxation": {"source": "a calculated one from the Open Quantum Materials Database", "space_group": "P-1", "cell": {"a": 6.34, "b": 7.248, "c": 7.279, "alpha": 114.79, "beta": 107.26, "gamma": 99.75}, "sites": [["Rb", "2i", 0.1873, 0.7701, 0.4117], ["Rb", "2i", 0.448, 0.7263, 0.9508], ["Cu", "1a", 0, 0, 0], ["Ge", "2i", 0.2678, 0.2671, 0.4268], ["O", "1h", 0.5, 0.5, 0.5], ["O", "2i", 0.0022, 0.7407, 0.7487], ["O", "2i", 0.2855, 0.2601, 0.665], ["O", "2i", 0.2996, 0.0404, 0.2204]]}}, "notes_on_the_results": {"notes": ["The lowest orders that were compared lie within 1 meV per magnetic atom of each other, so in this method the crystal would order only below about 10 K, if at all, unless other pairs of spins couple more strongly.", "Through its 4 O, Cu shares edges with 2 Ge. Through its 4 O, Ge shares an edge with 1 Cu, and a corner with 1 Ge (Ge–O–Ge 180°). That count leaves out Rb.", "The Rb₂GeO₃ in the mixture lies 2 meV per atom below a measured form, which is in space group P2_1/c (COD 7222595).", "Without a U, the gap in r²SCAN of a compound with moments on an open d shell can be several times too narrow."]}, "run_times": {"relaxation_and_ground_state": ["The learned potential PET-MAD, first guess at the structure, which DFT may not use (14 atoms): 12 s on 4 vCPUs (AMD EPYC).", "r²SCAN single point, 2 runs (14 atoms): 17 s (45 k-points, light settings) and 32 s (36 k-points, spin-polarised) on 4 vCPUs.", "r²SCAN single point, 16 runs (spin-polarised): from 5 s (14 atoms, 45 k-points, light settings) to 49 s (28 atoms, 90 k-points) on 16 vCPUs, summing to 4.1 min.", "r²SCAN relaxation (14 atoms, 36 k-points, spin-polarised, 6 steps): 8 s on 16 vCPUs (AMD EPYC).", "r²SCAN single point with band energies, 2 runs (28 atoms, 90 k-points, spin-polarised): 67 s (bands at 44 k-points) and 1.7 min (bands at 104 k-points) on 16 vCPUs (Intel Xeon).", "Together these used 2.0 vCPU-hours."]}}